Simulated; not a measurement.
{"formula": "ZrRu3C", "space_group": "Pm-3m", "property": "Bader charges", "method": {"name": "r²SCAN, with Bader's analysis of the density", "program": "our DFT code", "known_error": "In our tests on over 100 crystals, our DFT code's and VASP's mean charges of an element differed by 0.01 e in the median, and by about 0.3 e at most, in perchlorates, where our DFT code's match a calculation with all the electrons."}, "notes": ["A Bader charge is not an oxidation state: in a salt it's usually smaller, and in an alloy it also counts how the atoms share the space.", "Our own script averages the atoms' charges, and gives any maximum of the density on a bond between two like atoms of a non-metal or metalloid to those atoms.", "Electrons between the atoms, as in an electride, count as an atom's unless the density has a maximum there."], "structure": {"cell": {"a": 4.072}, "sites": [["Zr", "1a", 0, 0, 0], ["Ru", "3c", 0, 0.5, 0.5], ["C", "1b", 0.5, 0.5, 0.5]], "relaxed_in": "r²SCAN", "starting_structure": "a calculated one from the Materials Project"}, "values": {"mean_charges_e": {"Zr": 1.76, "Ru": -0.24, "C": -1.03}, "mean_basin_volumes_Å3": {"Zr": 12.5, "Ru": 15.9, "C": 7.5}}, "ground_state": {"method": "r²SCAN", "program": "our DFT code", "energy_above_hull_meV_per_atom": 30, "magnetic_order": "none"}, "run_times": {"this_property": ["Our DFT code, r²SCAN single point with Bader charges (5 atoms, 1,372 k-points): 7 s on 4 vCPUs (AMD EPYC)."]}}